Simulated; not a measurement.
{"formula": "NiGeIrO6", "space_group": "P-31c", "property": "dielectric response", "method": {"name": "r²SCAN+U (U = 2.4 eV on Ni) finite displacements for the vibrations and the Born charges, by forces and Berry phases, and HSE06 perturbation theory for the electronic permittivity, at 0 K, in its magnetic order and averaged over that order's domains", "program": "dft", "known_error": "In our tests of this method on magnetic insulators in which HSE06 gave a value, most of them with a U, the electronic permittivity was typically 5% from the measured one (12 crystals, whose mean errors reached 10%), and the static one typically 7% (15, many measured at room temperature, whose mean errors reached 21%), but no tested crystal had a moment on a 4d or 5d metal."}, "notes": ["Perturbation theory here doesn't take r²SCAN with spin, so the electronic permittivity is HSE06's, on the same structure.", "The indices and the reflectance, at normal incidence, hold well below the gap and above the vibrations, and the polarisability is by Clausius and Mossotti's relation. A single permittivity is a mean over directions, and the single index and the reflectance follow from the mean electronic permittivity. The principal indices are listed lowest first, and the birefringence is their spread.", "Tensors have x along a and y in the plane of a and b, and a Born tensor is that of the atom at its site's listed position, with a row for each direction of the field.", "The listed frequencies are harmonic, at Γ and transverse, with each degenerate set given once. Stability away from Γ wasn't calculated.", "The values leave out spin–orbit coupling.", "The remaining notes are on the crystal's structure and ground state.", "The magnetic orders were compared without spin–orbit coupling, which is strong on Ir, and can change which is lowest.", "r²SCAN+U can choose the wrong magnetic order, or give one to a crystal that really has none."], "caution": "Some of these results are doubtful; see the notes after them.", "values": {"static_permittivity": 18.9, "electronic_permittivity": 8.64, "ionic_permittivity": 10.3, "refractive_index": 2.94, "principal_refractive_indices": [2.641, 3.078, 3.078], "birefringence": 0.437, "reflectance_below_the_gap": 0.242, "electronic_polarisability_Å3_per_formula_unit": 15.9, "static_permittivity_tensor": [[21.3, 0, 0], [0, 21.3, 0], [0, 0, 14.2]], "electronic_permittivity_tensor": [[9.47, 0, 0], [0, 9.47, 0], [0, 0, 6.97]], "born_charges_e": [{"site": "Ni", "mean": 2.53, "tensor": [[2.13, -0.79, 0], [0.79, 2.13, 0], [0, 0, 3.33]]}, {"site": "Ge", "mean": 4.33, "tensor": [[6.21, 0, 0], [0, 6.21, 0], [0, 0, 0.56]]}, {"site": "Ir", "mean": 6.55, "tensor": [[7.1, 0, 0], [0, 7.1, 0], [0, 0, 5.44]]}, {"site": "O", "mean": -2.23, "tensor": [[-3.28, -0.64, 0.75], [-0.85, -1.87, 0.04], [1.12, -0.18, -1.56]]}], "infrared_active_frequencies_cm-1": [136, 179, 192, 212, 261, 304, 316, 354, 500, 529, 529, 619, 624, 675], "permittivity_that_each_adds": [0.54, 0.44, 1.19, 0.01, 0.95, 0.0, 1.49, 1.72, 0.1, 3.04, 0.12, 0.0, 0.57, 0.11], "other_optical_frequencies_cm-1": [87, 115, 155, 206, 289, 325, 338, 373, 389, 424, 488, 524, 547, 606, 641, 642, 656, 702, 708, 714], "highest_polar_longitudinal_frequency_cm-1": 706}, "structure": {"cell": {"a": 4.97, "c": 8.664}, "sites": [["Ni", "2b", 0, 0, 0], ["Ge", "2c", "1/3", "2/3", 0.25], ["Ir", "2d", "2/3", "1/3", 0.25], ["O", "12i", 0.0059, 0.3547, 0.1323]], "relaxed_in": "r²SCAN+U (U = 2.4 eV on Ni)", "starting_structure": "a calculated one from the Alexandria database"}, "ground_state": {"method": "r²SCAN+U", "program": "dft", "energy_above_hull_meV_per_atom": 89, "magnetic_order": "antiferromagnetic"}, "notes_on_the_results": {"notes": ["Of the 10.3 that the ions add to the mean permittivity, 3.04 comes from the vibration at 529 cm⁻¹ (kinetic energy 90% O), 1.72 from that at 354 cm⁻¹ (76% O and 19% Ir) and 1.49 from that at 316 cm⁻¹ (45% O and 42% Ge). The lowest vibration that adds 0.1 or more is at 136 cm⁻¹ (64% Ge and 33% Ir), and adds 0.54. The polar vibrations' mean frequency, weighted by what each adds and taken over inverse squares, is 280 cm⁻¹.", "The lowest optical vibration's kinetic energy is 56% Ir, 23% Ge and 21% O, and the highest one's 100% O.", "Where the gap without exact exchange is narrow or closed, as it is here, HSE06's electronic permittivity can be far off.", "Whether it has a gap depends on its magnetic state, since it is a metal in at least one other that was tried.", "The structure's symmetry forbids piezoelectricity.", "A comparison in PBEsol, with a U of 2.5 eV on Ir and 6.2 eV on Ni, on the crystal relaxed again, gave no result. In PBEsol+U the least direct gap is only 0.28 eV, under our limit of 0.3 eV, below which the response to a field may not be converged. That relaxation, and any run in PBEsol with phonons or Berry phases, count in this record's times, but not in its values.", "The remaining notes are on the crystal's structure and ground state.", "The ground state's band edges weren't searched for again with spin–orbit coupling, so its gap with that may be too wide.", "The crystal has moments on Ir, which has no U, and in our tests on such compounds the gap in r²SCAN+U was typically a third of HSE06's."]}, "run_times": {"this_property": ["r²SCAN+U finite-difference Γ-point phonons with their ground state (36 atoms, 108 k-points, spin-polarised): 46 min on 16 vCPUs (Intel Xeon).", "r²SCAN+U single point with Berry-phase polarisation, 28 runs (36 atoms, 200 k-points, spin-polarised): 53 s to 9.7 min each on 16 vCPUs, summing to 1.7 h.", "HSE06 single point (36 atoms, 24 k-points, spin-polarised): 16 min on 16 vCPUs (Intel Xeon).", "HSE06 DFPT permittivity and Born charges with their ground state (36 atoms, 24 k-points, further k-points of its own for the field's response, spin-polarised): 25 min on 32 vCPUs (Intel Xeon).", "PBEsol+U single point, 4 runs (36 atoms, 24 k-points, spin-polarised): 25 to 49 s each on 4 vCPUs (Intel Xeon), summing to 2.5 min.", "PBEsol+U single point, 2 runs (36 atoms, spin-polarised): 11 s (108 k-points) and 27 s (128 k-points) on 16 vCPUs.", "PBEsol+U search for the lowest filling of the orbitals (36 atoms, 12 k-points, spin-polarised, light settings): 93 s on 4 vCPUs (Intel Xeon).", "PBEsol+U relaxation (36 atoms, 54 k-points, spin-polarised, 6 steps): 41 s on 16 vCPUs (Intel Xeon).", "PBEsol+U single point with band energies, 2 runs (36 atoms, 108 k-points, spin-polarised): 49 s (bands at 42 k-points) and 95 s (bands at 131 k-points) on 16 vCPUs (Intel Xeon).", "Together these used 58 vCPU-hours."]}}